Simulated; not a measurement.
{"guest": "O", "face": "W(100)", "about": "O on the face and between the atoms under it. That bears on whether it gathers at the face of a growing film of W, or is buried in it.", "coverage": "1 O atom in the cell, or 1.2 on each nm²", "method": "Plane-wave PAW DFT in VASP 6.6.1, with its usual datasets at 450 eV. rev-vdW-DF2 made the structures, from the proposals of the learned potential PET-MAD. RPBE, BEEF-vdW and r²SCAN+rVV10 are single points on those, with all lengths scaled to each one's own lattice. The face is an ideal one, in a small cell with no other defect, and energies are electronic unless they say otherwise. The slab is W56, 9.4 Å thick with its lowest 16 atoms held, in a cell of 0.81 nm² by 23 Å. Its k-mesh is 3×3 for structures and 4×4 shifted for energies, which are extrapolated from a Gaussian smearing of 0.2 eV, and have a dipole correction. The slab's runs have no spin, and each state was tested for a magnet from one start in rev-vdW-DF2. Against rev-vdW-DF2's, lengths are +0.8% in RPBE, +0.5% in BEEF-vdW, -0.1% in r²SCAN+rVV10. A depth is measured from the surface that a ball of radius 4 Å traces as it rolls over the film's nuclei. An atom is on the face where that is negative, shallow down to 2.15 Å, and deep from there to 4.3 Å.", "search": "PET-MAD relaxed 147 starts of the atom, on the face and under it, and found 20 minima that leave the other atoms on their sites. DFT relaxed the lowest few of each zone, and also started in up to three shallow holes where PET-MAD has no minimum. A zone's state is the lowest that ended there. Any structure in which whole planes of the film had slid was set aside, even if lower, since these values are for the unfaulted film. PET-MAD then tried 41 bands between near minima, and 48 pushes of the atom. A top is the highest saddle that DFT converged on the lowest route that was found between two states, and was followed down on both sides. A route may begin at any site on the face whose depth is less than −0.8 Å, since moves along the face are taken to be easier. A lower state or route may exist, and a hop this near the face needn't have the bulk's barrier. Last, as a test, each buried state with a film atom over 0.6 Å off its clean site was shaken at random, by about 0.08 Å an atom, and relaxed again. One such shake can miss an unstable state.", "known_errors": ["Our check against measurements, mostly quoted ones, had only lone atoms in pure metals, with no halogen and only two on a lattice site. It added the interstitials' zero-point energies. For the deepest H's energy against the enthalpy of solution in the bulk, in 14 cases (H), rev-vdW-DF2 was off by a mean 0.11 eV (24% of their mean size), and by 21% in the changes between them, which met our mark. The first figure is 42% in RPBE, 52% in BEEF-vdW and 23% in r²SCAN+rVV10. For the face's state against the deepest, beside the enthalpy of segregation, in 15 cases (C, S, Si and H), rev-vdW-DF2 was off by a mean 0.29 eV (23% of their mean size), and by 56% in the changes between them, which missed our mark. The first figure is 25% in RPBE, 25% in BEEF-vdW and 30% in r²SCAN+rVV10. Those on a lattice site were off by 0.70 eV (50%) and 0.75 eV (79%), against measurements that we had marked beforehand as weak.", "For the barriers against measured ones, most of which are of diffusion in the bulk and were set beside the inner hop's, in 15 cases (C, H, N and O), rev-vdW-DF2 was off by a mean 0.24 eV (18% of their mean size), and by 34% in the changes between them, which missed our mark. The first figure is 17% in RPBE, 19% in BEEF-vdW and 19% in r²SCAN+rVV10.", "In random samples, the differences between a case's states and tops moved by a mean 0.01 eV (1% of their mean size) and at most 0.10 eV, in 174 cases, with two more k-points each way in rev-vdW-DF2. Lone atoms' formation energies then moved by a mean 0.01 eV (1% of their mean size) and at most 0.14 eV, in 171 cases. The Bader charges' grid wasn't tested.", "Our DFT code, a second code with its own datasets, differed on the energies between states and tops by a mean 0.02 eV (1% of their mean size) and at most 0.14 eV, in 122 cases, and in r²SCAN+rVV10 by a mean 0.02 eV (1% of their mean size) and at most 0.15 eV, in 122 cases. It didn't repeat the formation energies.", "On lattice sites, a larger slab moved those differences in rev-vdW-DF2 by a mean 0.11 eV (13% of their mean size) and at most 0.53 eV, in 18 cases, and the formation energies by a mean 0.09 eV (5% of their mean size) and at most 0.59 eV, in 20 cases.", "Between the atoms, a larger slab moved those differences in rev-vdW-DF2 by a mean 0.08 eV (4% of their mean size) and at most 0.37 eV, in 9 cases, and the formation energies by a mean 0.05 eV (4% of their mean size) and at most 0.20 eV, in 9 cases.", "With three times the starts, on the same potential, 1 of 119 states and 1 of 15 tops were new or over 0.05 eV lower."], "states": {"on the face": {"formation_energy_eV": {"from": "H2O less H2, in the gas", "rev-vdW-DF2": -1.8, "RPBE": -1.52, "BEEF-vdW": -1.74, "r²SCAN+rVV10": -1.86, "range": "0.34 eV, 20% of their mean size", "signs": "agree"}, "in_rev-vdW-DF2": {"depth_Å": -1.6, "height_over_the_clean_face's_outermost_atoms_Å": 1.47, "nearest_neighbours_Å": {"W": [1.95, 1.95]}, "bader_charge_e": -1.02, "largest_move_of_a_film_atom_Å": 0.12, "strain_energy_of_the_film_without_its_guests_on_the_structures_mesh_eV": 0.19, "wavenumbers_cm-1": "190 366 583", "it_and_its_neighbours_Å": "O 0.00 0.00 1.47; W 0.86 -1.10 0.12; W -0.87 1.10 0.12"}}, "shallow": {"formation_energy_eV": {"from": "H2O less H2, in the gas", "rev-vdW-DF2": 2.16, "RPBE": 2.91, "BEEF-vdW": 2.64, "r²SCAN+rVV10": 2.48, "range": "0.75 eV, 29% of their mean size", "signs": "agree"}, "energy_over_that_on_the_face_eV": {"rev-vdW-DF2": 3.96, "RPBE": 4.43, "BEEF-vdW": 4.38, "r²SCAN+rVV10": 4.34, "range": "0.47 eV, 11% of their mean size", "signs": "agree"}, "in_rev-vdW-DF2": {"depth_Å": 2.01, "height_over_the_clean_face's_outermost_atoms_Å": -2.75, "nearest_neighbours_Å": {"W": [2.01, 2.06, 2.26, 2.27, 2.27, 2.27]}, "bader_charge_e": -1.26, "largest_move_of_a_film_atom_Å": 0.74, "strain_energy_of_the_film_without_its_guests_on_the_structures_mesh_eV": 1.93, "wavenumbers_cm-1": "198 204 652", "it_and_its_neighbours_Å": "O 0.00 0.00 -2.75; W 0.01 0.00 -0.73; W 0.01 0.00 -4.80; W -2.25 0.00 -3.03; W 0.00 -2.25 -3.03; W 0.01 2.25 -3.03; W 2.26 0.00 -3.03"}}, "deep": {"formation_energy_eV": {"from": "H2O less H2, in the gas", "rev-vdW-DF2": 2.66, "RPBE": 3.3, "BEEF-vdW": 3.04, "r²SCAN+rVV10": 2.87, "range": "0.64 eV, 22% of their mean size", "signs": "agree"}, "energy_over_that_on_the_face_eV": {"rev-vdW-DF2": 4.47, "RPBE": 4.82, "BEEF-vdW": 4.79, "r²SCAN+rVV10": 4.73, "range": "0.35 eV, 7% of their mean size", "signs": "agree"}, "in_rev-vdW-DF2": {"depth_Å": 2.79, "height_over_the_clean_face's_outermost_atoms_Å": -3.29, "nearest_neighbours_Å": {"W": [1.95, 1.95, 2.11, 2.11]}, "bader_charge_e": -1.27, "largest_move_of_a_film_atom_Å": 0.42, "strain_energy_of_the_film_without_its_guests_on_the_structures_mesh_eV": 1.77, "wavenumbers_cm-1": "310 334 817", "it_and_its_neighbours_Å": "O 0.00 0.00 -3.29; W 1.34 -1.38 -2.98; W -1.34 1.38 -2.98; W -1.13 -1.13 -4.67; W 1.13 1.13 -4.67"}}}, "barriers": {"rates": "By transition-state theory for one atom, at kT/h over the highest in free energy of the top and the two states, with no tunnelling or count of equivalent paths. Only that atom vibrates, harmonically and as in rev-vdW-DF2, with modes under 50 cm⁻¹ raised to that. At a top it has the two modes across its own motion.", "°C": [200, 300, 400], "from the face to the shallow state": {"route": "PET-MAD's route has 1 saddle.", "inward": {"barrier_eV": {"rev-vdW-DF2": 4.66, "RPBE": 4.99, "BEEF-vdW": 4.99, "r²SCAN+rVV10": 5.03, "range": "0.37 eV, 8% of their mean size"}, "rev-vdW-DF2_zero_point_change_to_the_top_eV": 0.01, "rev-vdW-DF2_prefactor_at_300_°C_per_s": "3.3e+12", "log10_rate_constant_per_s": {"rev-vdW-DF2": [-37.2, -28.5, -22.4], "RPBE": [-40.8, -31.5, -25.0], "BEEF-vdW": [-40.7, -31.5, -24.9], "r²SCAN+rVV10": [-41.1, -31.8, -25.2], "range": [3.9, 3.3, 2.8]}}, "outward": {"barrier_eV": {"rev-vdW-DF2": 0.69, "RPBE": 0.57, "BEEF-vdW": 0.6, "r²SCAN+rVV10": 0.69, "range": "0.12 eV, 19% of their mean size"}, "rev-vdW-DF2_zero_point_change_to_the_top_eV": 0.02, "rev-vdW-DF2_prefactor_at_300_°C_per_s": "2.4e+12", "log10_rate_constant_per_s": {"rev-vdW-DF2": [4.8, 6.1, 7.1], "RPBE": [6.2, 7.3, 8.0], "BEEF-vdW": [5.8, 6.9, 7.7], "r²SCAN+rVV10": [4.9, 6.2, 7.1], "range": [1.4, 1.2, 0.9]}}, "top_in_rev-vdW-DF2": {"depth_Å": 1.86, "height_over_the_clean_face's_outermost_atoms_Å": -2.44, "nearest_neighbours_Å": {"W": [1.97, 1.97, 1.99, 2.12]}, "bader_charge_e": -1.23, "largest_move_of_a_film_atom_Å": 0.57, "strain_energy_of_the_film_without_its_guests_on_the_structures_mesh_eV": 2.13, "wavenumbers_cm-1": "569 744", "it_and_its_neighbours_Å": "O 0.00 0.00 -2.44; W -1.03 -1.53 -3.13; W 1.54 1.03 -3.09; W -0.88 0.93 -0.91; W 1.32 -1.32 -1.43"}, "minima_on_its_two_sides_in_rev-vdW-DF2": {"outer": {"is": "shallow", "depth_Å": 1.59, "eV_against_the_top_on_the_structures_mesh": -0.03}, "inner": {"is": "shallow", "depth_Å": 2.03, "eV_against_the_top_on_the_structures_mesh": -0.63}}}, "from the shallow state to the deep state": {"route": "PET-MAD's route has 2 saddles, of which DFT tried the highest 2.", "inward": {"barrier_eV": {"rev-vdW-DF2": 0.62, "RPBE": 0.49, "BEEF-vdW": 0.5, "r²SCAN+rVV10": 0.52, "range": "0.13 eV, 24% of their mean size"}, "rev-vdW-DF2_zero_point_change_to_the_top_eV": 0.0, "rev-vdW-DF2_prefactor_at_300_°C_per_s": "3.2e+12", "log10_rate_constant_per_s": {"rev-vdW-DF2": [5.9, 7.1, 7.9], "RPBE": [7.3, 8.2, 8.8], "BEEF-vdW": [7.1, 8.0, 8.7], "r²SCAN+rVV10": [7.0, 7.9, 8.6], "range": [1.4, 1.1, 0.9]}}, "outward": {"barrier_eV": {"rev-vdW-DF2": 0.11, "RPBE": 0.1, "BEEF-vdW": 0.1, "r²SCAN+rVV10": 0.13, "range": "0.03 eV, 27% of their mean size"}, "rev-vdW-DF2_zero_point_change_to_the_top_eV": -0.02, "rev-vdW-DF2_prefactor_at_300_°C_per_s": "6.8e+12", "log10_rate_constant_per_s": {"rev-vdW-DF2": [11.8, 12.0, 12.2], "RPBE": [12.0, 12.1, 12.3], "BEEF-vdW": [12.0, 12.1, 12.3], "r²SCAN+rVV10": [11.7, 11.9, 12.1], "range": [0.3, 0.2, 0.2]}}, "top_in_rev-vdW-DF2": {"depth_Å": 2.42, "height_over_the_clean_face's_outermost_atoms_Å": -2.97, "nearest_neighbours_Å": {"W": [1.94, 1.94, 2.11, 2.13]}, "bader_charge_e": -1.27, "largest_move_of_a_film_atom_Å": 0.45, "strain_energy_of_the_film_without_its_guests_on_the_structures_mesh_eV": 1.78, "wavenumbers_cm-1": "306 820", "it_and_its_neighbours_Å": "O 0.00 0.00 -2.97; W -1.09 1.61 -3.03; W 1.59 -1.12 -3.06; W -0.92 -0.86 -1.29; W -0.90 -0.91 -4.67"}, "minima_on_its_two_sides_in_rev-vdW-DF2": {"outer": {"is": "shallow", "depth_Å": 2.02, "eV_against_the_top_on_the_structures_mesh": -0.59}, "inner": {"is": "deep", "depth_Å": 2.78, "eV_against_the_top_on_the_structures_mesh": -0.12}}}}, "run_times": ["rev-vdW-DF2 single points on a crystal at several volumes in VASP (1 atoms): 403 s on 16 vCPUs (AMD EPYC).", "RPBE single points on a crystal at several volumes in VASP (1 atoms): 21 s on 16 vCPUs (AMD EPYC).", "BEEF-vdW single points on a crystal at several volumes in VASP (1 atoms): 228 s on 16 vCPUs (Intel Xeon).", "r²SCAN+rVV10 single points on a crystal at several volumes in VASP (1 atoms): 94 s on 16 vCPUs (AMD EPYC).", "a search with the learned potential PET-MAD, 6 runs (56 to 57 atoms): 26 to 1,238 s each on 16 vCPUs (AMD EPYC).", "rev-vdW-DF2 relaxation of a slab in VASP, with the learned potential PET-MAD choosing the steps, 18 runs (56 to 57 atoms): 805 to 5,963 s each on 16 vCPUs (AMD EPYC, Intel Xeon).", "rev-vdW-DF2 single point on a slab in VASP, with Bader's charges by critic2, 7 runs (56 to 57 atoms): 686 to 1,140 s each on 16 vCPUs (AMD EPYC, Intel Xeon).", "RPBE, BEEF-vdW and r²SCAN+rVV10 single points on a slab in VASP, 6 runs (56 to 57 atoms): 4,024 to 5,602 s each on 16 vCPUs (AMD EPYC, Intel Xeon).", "rev-vdW-DF2 test for spin in VASP (56 atoms): 2,403 s on 16 vCPUs (AMD EPYC).", "rev-vdW-DF2 test for spin, force constants of a guest, and single point without it in VASP, 6 runs (57 atoms): 2,719 to 5,484 s each on 16 vCPUs (AMD EPYC).", "rev-vdW-DF2 search for a saddle in VASP, with the learned potential PET-MAD choosing the steps, 3 runs (57 atoms): 1,991 to 6,420 s each on 16 vCPUs (AMD EPYC, Intel Xeon).", "rev-vdW-DF2 relaxations from a saddle's two sides in VASP, with the learned potential PET-MAD choosing the steps (57 atoms): 4,327 s on 16 vCPUs (AMD EPYC).", "rev-vdW-DF2 band between two minima in VASP, with the learned potential PET-MAD choosing the steps, 2 runs (57 atoms): 3,455 to 13,390 s each on 32 vCPUs (AMD EPYC).", "rev-vdW-DF2 relaxation of a molecule, and its single points in four functionals, in VASP, 2 runs (2 to 3 atoms): 132 to 209 s each on 16 vCPUs (AMD EPYC)."]}